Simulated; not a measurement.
{"formula": "Zn2InSn2", "space_group": "P4/mbm", "property": "optical response and colour of a metal", "method": {"name": "r²SCAN", "program": "dft", "known_error": "In our tests on 21 metals, its reflectance near 633 nm missed the measured one by 4 percentage points in the median, but by 19 to 28 in copper, TiN and AuAl₂, and in an earlier test by 38 in VN."}, "notes": ["The spectrum is that of independent particles, without local fields or spin–orbit coupling. The free electrons' damping isn't calculated, but taken as 0.1 eV. The transitions between bands are smeared by 0.1 eV, and their lifetimes, which would smooth peaks and dips, are left out.", "A reflectance is a flat surface's at normal incidence, and the colour is that of its mirror reflection in daylight. They and ε are means over polarisations. The film is free-standing and has that mean ε, and the sunlight is AM1.5G. The sphere is far smaller than the wavelength, and a value for a range is a mean over photon energy.", "The lowest plasmon is taken as the first energy at which ε₁ rises through zero with an ε₂ under 2, or under 5 if that zero is sharp. The strongest peak of energy loss can lie far higher. Over 8 eV ε₁ often grazes zero, so the plasmon can be many eV wide, and another zero could have counted. Its energy hasn't been tested against measurement.", "The remaining notes are on the crystal's structure and ground state.", "r²SCAN puts grey tin, the reference for Sn, about 0.1 eV per atom too far below white tin, the metal (against the real difference in Mehl et al., arXiv:2010.07168). So a metal's formation energy can be about 0.1 eV too high for each Sn atom, as our fit to measured intermetallics also finds, with a wide scatter. That changes its energy above the hull only where elemental Sn is a competing phase."], "values": {"unscreened_plasma_energy_of_free_electrons_eV": 7.53, "least_unscreened_plasma_energy_over_polarisations_eV": 7.33, "polarisation_of_plasmon_and_onset": "none, as they are those of the mean ε", "lowest_plasmon_eV": 12.64, "interband_onset_eV": null, "reflectance_percent": {"450 nm": 89, "550 nm": 88, "633 nm": 88, "650 nm": 88}, "permittivity_at_633_nm": {"ε1": -45, "ε2": 22}, "interband_ε2": {"0.5 eV": 237, "0.75 eV": 151, "1 eV": 103, "1.25 eV": 60, "1.5 eV": 43, "2 eV": 20, "3 eV": 6.3, "5 eV": 1.3}, "plasmonic_quality_−ε1/ε2_at_633_nm": 2.0, "colour_CIELAB": {"L*": 95, "a*": 0, "b*": 0, "C*": 1}, "sunlight_absorbed_by_an_opaque_piece_percent": 11, "daylight_through_a_10_nm_film_percent": 11, "width_of_hyperbolic_range_eV": 0.0, "absorption_of_a_small_sphere_in_water_um2_per_um3": {"400 to 700 nm": 3.7, "700 to 1350 nm": 0.96}, "mean_interband_ε2_from_800_to_2500_nm": 108}, "structure": {"cell": {"a": 7.332, "c": 4.105}, "sites": [["Zn", "4g", 0.1202, 0.6202, 0], ["In", "2a", 0, 0, 0], ["Sn", "4h", 0.3156, 0.8156, 0.5]], "relaxed_in": "r²SCAN", "starting_structure": "a calculated one from the Alexandria database"}, "ground_state": {"method": "r²SCAN", "program": "dft", "energy_above_hull_meV_per_atom": 170, "magnetic_order": "none"}, "notes_on_the_results": {"notes": ["The free electrons' plasma energy is 7.53 eV (7.3 across c and 7.9 along c). With the transitions between bands, the lowest plasmon lies at 12.64 eV, where the mean ε₁ rises through zero and ε₂, with the free electrons' part, is 0.29.", "The mean ε₂ of the transitions between bands is already over 1 at 0.3 eV, the lowest energy that is looked at, so no onset is given. A clear window, in which it stays under 1 just above the plasmon, is looked for only where the plasmon lies under 5 eV.", "At 633 nm, depending on the polarisation, it reflects 89% across c and 87% along c, a contrast of 2 points.", "The absorption of a small sphere of it in water has no strong, clear peak between 0.5 and 5 eV, but rises to 56 μm² per μm³ by 5 eV. The sphere's plasmon needs ε₁ near −3.5 and a small ε₂."]}, "run_times": {"this_property": ["r²SCAN single point with independent-particle optics (10 atoms, 252 k-points, 63-point k-mesh for the optics, 131 bands, k·p interpolation between the k-points): 2.5 min on 4 vCPUs (Intel Xeon)."]}}